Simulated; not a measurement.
{"formula": "LaCu6Al6", "space_group": "Immm", "property": "electric field gradients and quadrupole couplings", "method": {"name": "r²SCAN", "program": "dft", "known_error": "In our tests on 74 crystals, 83 quadrupole couplings of various elements lay typically 10% from the measured ones, and within 25% four times in five, though small ones can be far off."}, "notes": ["The gradients are for atoms at rest. Vzz is the tensor's principal value of largest size. A coupling is the size of eQVzz/h, for the isotope's tabulated quadrupole moment Q (Stone, IAEA, INDC(NDS)-0833, 2021). A site's number counts its element's sites in the structure's order."], "caution": "Some of these results are doubtful; see the notes after them.", "values": {"sites": {"La": {"Vzz_1e21_V_per_m2": -2.87, "asymmetry": 0.81, "isotope": "139La", "quadrupole_coupling_size_MHz": 14.3, "highest_NQR_line_MHz": 2.85}, "Cu1": {"Vzz_1e21_V_per_m2": 2.66, "asymmetry": 0.55, "Vzz_axis": "along b", "isotope": "63Cu", "quadrupole_coupling_size_MHz": 14.1, "highest_NQR_line_MHz": 7.42}, "Cu2": {"Vzz_1e21_V_per_m2": 3.05, "asymmetry": 0.32, "Vzz_axis": "at 80° to its shortest bond (to Cu)", "isotope": "63Cu", "quadrupole_coupling_size_MHz": 16.2, "highest_NQR_line_MHz": 8.24}, "Al1": {"Vzz_1e21_V_per_m2": -1.54, "asymmetry": 0.65, "isotope": "27Al", "quadrupole_coupling_size_MHz": 5.46, "highest_NQR_line_MHz": 1.53}, "Al2": {"Vzz_1e21_V_per_m2": 1.88, "asymmetry": 0.46, "isotope": "27Al", "quadrupole_coupling_size_MHz": 6.65, "highest_NQR_line_MHz": 1.92}, "Al3": {"Vzz_1e21_V_per_m2": 2.08, "asymmetry": 0.19, "isotope": "27Al", "quadrupole_coupling_size_MHz": 7.38, "highest_NQR_line_MHz": 2.2}}}, "structure": {"cell": {"a": 5.016, "b": 8.69, "c": 8.842}, "sites": [["La", "2a", 0, 0, 0], ["Cu", "4h", 0, 0.2647, 0.5], ["Cu", "8k", 0.25, 0.25, 0.25], ["Al", "4g", 0, 0.3486, 0], ["Al", "4i", 0, 0, 0.3521], ["Al", "4j", 0.5, 0, 0.2124]], "relaxed_in": "r²SCAN", "starting_structure": "a calculated one from the Alexandria database"}, "ground_state": {"method": "r²SCAN", "program": "dft", "energy_above_hull_meV_per_atom": 35, "magnetic_order": "none"}, "notes_on_the_results": {"notes": ["At Cu1, a coarser mesh of k-points changes the gradient by 6%.", "At Cu2, a coarser mesh of k-points changes the gradient by 6%.", "By Löwdin's projections, Cu1's d orbitals hold 9.72 electrons, and dxy + dx²−y² − (dxz + dyz)/2 − dz² is +0.02, with z along the axis of Vzz; Cu2's d orbitals hold 9.71 electrons, and dxy + dx²−y² − (dxz + dyz)/2 − dz² is +0.03, with z along the axis of Vzz. These counts move charge from anions to cations, so they compare only between sites with like neighbours, and to about 0.03 electron. A positive imbalance makes Vzz more positive, but uneven p orbitals, which aren't counted, often outweigh it.", "At La, Al1, Al2 and Al3, a coarser mesh of k-points may change the gradient by up to a quarter, or by 0.04 × 10²¹ V/m² where it is small.", "Where the asymmetry is near 1, Vzz's sign and axis say little."]}, "run_times": {"this_property": ["r²SCAN single point with electric field gradients, 2 runs (13 atoms): 10 s (500 k-points) and 25 s (1,215 k-points) on 16 vCPUs.", "r²SCAN single point (13 atoms, 500 k-points): 15 s on 16 vCPUs (AMD EPYC).", "Together these used 13 vCPU-minutes."]}}